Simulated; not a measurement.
{"formula": "Cu2Ga2Se7Cl8", "space_group": "C2/c", "property": "spin–orbit splittings at the band edges", "method": {"name": "r²SCAN with spin–orbit coupling", "program": "dft", "known_error": "In our tests on 11 semiconductors with no atom heavier than tellurium, r²SCAN's split-off energies were typically 5% under the measured ones (in Carrier and Wei, arXiv:cond-mat/0403409), while its gaps are usually too narrow, and its spin splittings have had only one test against measurement (Sakano et al., arXiv:1205.3005)."}, "notes": ["The bands, and so the gap, were made self-consistent with spin–orbit coupling, with no atom moved.", "The crystal has an inversion, which with time reversal keeps every level twofold, so no band's spins are split.", "Coordinates of k are in the reciprocal axes of the conventional cell.", "The remaining notes are on the crystal's structure and ground state.", "r²SCAN+rVV10 puts Cu's and Ag's filled d levels too high, so such a compound's gap is typically 1 to 2 eV too narrow, and can close."], "values": {"r²SCAN_gap_without_the_coupling_eV": 1.79, "r²SCAN_gap_with_the_coupling_eV": 1.76, "valence_top_at": "near k = (0.04, 0.96, 0.29)", "conduction_bottom_at": "near k = (0.58, 0.08, 0.08)", "valence_spin_splitting_meV": 0, "valence_spin_splitting_coefficient_α_eV_Å": 0, "conduction_spin_splitting_meV": 0, "conduction_spin_splitting_coefficient_α_eV_Å": 0}, "structure": {"cell": {"a": 9.094, "b": 16.108, "c": 14.353, "beta": 101.56}, "sites": [["Cu", "8f", 0.1374, 0.1069, 0.3722], ["Ga", "8f", 0.0025, 0.3098, 0.4997], ["Se", "4e", 0, 0.9182, 0.25], ["Se", "8f", 0.0586, 0.0102, 0.1362], ["Se", "8f", 0.0805, 0.5045, 0.6964], ["Se", "8f", 0.2465, 0.0972, 0.237], ["Cl", "8f", 0.0048, 0.2345, 0.3705], ["Cl", "8f", 0.0751, 0.2434, 0.6313], ["Cl", "8f", 0.1816, 0.4029, 0.4898], ["Cl", "8f", 0.2136, 0.3691, 0.0163]], "relaxed_in": "r²SCAN+rVV10", "starting_structure": "a calculated one from the Materials Cloud three-dimensional crystals database, as copied in the data set Massive Atomic Diversity"}, "ground_state": {"method": "r²SCAN+rVV10", "program": "dft", "energy_above_hull_meV_per_atom": 0, "magnetic_order": "none"}, "notes_on_the_results": {"notes": ["Without the coupling, neither edge is a threefold level that lies clear of the other bands, so no split-off energy is given."]}, "run_times": {"this_property": ["r²SCAN single point, 2 runs (38 atoms): 11 s (12 k-points) and 16 s (40 k-points) on 16 vCPUs (AMD EPYC).", "r²SCAN single point with band energies, 3 runs (38 atoms, 12 k-points): from 18 s (bands at 15 k-points) to 59 s (bands at 73 k-points) on 16 vCPUs, summing to 1.9 min.", "r²SCAN+SOC single point with band energies (38 atoms, 12 k-points, with a search for the band edges over many further k-points): 46 s on 16 vCPUs (AMD EPYC).", "Together these used 49 vCPU-minutes."]}}